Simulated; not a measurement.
{"formula": "Sr(SCN)2", "space_group": "C2/c", "property": "point defect", "of": {"defect": "interstitial S"}, "method": {"name": "HSE06 supercell at one k-point, with the atoms held where r²SCAN left them after a search in PBEsol, and corrected for its size", "program": "VASP 6.6.1, with our DFT code for the band gap and the permittivities, and pydefect 0.10.1 for the correction"}, "notes": ["Charges from +2 to −2 were calculated, in a supercell of 56 atoms whose images lie 10.5 Å apart. There, at one mean-value k-point, away from Γ, VASP relaxed 22 defect structures with PBEsol, and then, with r²SCAN, the best at each charge that the defect held. A relaxation stops, often at its first step in the second functional, once it is predicted to gain under 4 meV more in the first or 8 meV in the second, and that gain is counted. One that runs out of steps may have up to 50 meV left. The size correction (after Kumagai and Oba) uses a static permittivity of 5.4 to 6.9 by axis.", "Each charge's spin was chosen at a k-point that splits degenerate levels, and in PBEsol unless another came close there, so a higher one may be the true one. Only its likeliest places were calculated, so a lower one may have been missed. Only the nearest neighbours are listed, so longer bonds may be left out.", "The remaining notes are on the crystal's structure and ground state.", "The gap in r²SCAN is typically 20 to 30% too narrow, by our tests."], "values": {"host_band_gap_eV": 5.01, "stable_charges": [2, 1, 0, -1, -2], "transition_levels": [{"charges": "+2/+1", "above_valence_band_eV": 0.49, "below_conduction_band_eV": 4.52}, {"charges": "+1/0", "above_valence_band_eV": 0.55, "below_conduction_band_eV": 4.46}, {"charges": "0/-1", "above_valence_band_eV": 3.41, "below_conduction_band_eV": 1.6}, {"charges": "-1/-2", "above_valence_band_eV": 3.52, "below_conduction_band_eV": 1.49}]}, "structure": {"cell": {"a": 10.012, "b": 6.613, "c": 8.127, "beta": 90.42}, "sites": [["Sr", "4e", 0, 0.095, 0.25], ["C", "8f", 0.1182, 0.3594, 0.8957], ["N", "8f", 0.0592, 0.2187, 0.9467], ["S", "8f", 0.2012, 0.4502, 0.3228]], "relaxed_in": "r²SCAN", "starting_structure": "a measured one from the Crystallography Open Database"}, "ground_state": {"method": "r²SCAN", "program": "our DFT code", "energy_above_hull_meV_per_atom": 144, "magnetic_order": "none"}, "notes_on_the_results": {"notes": ["VASP then ran HSE06 on five of the defect's structures and on the perfect cell, with the atoms held. Those are the states that were stable in r²SCAN or might become so, and the hybrid hasn't tested any other charge. The valence-band top is the perfect cell's highest level, moved by r²SCAN's step from its k-point to the true top, and the gap of 5.0 eV is HSE06's by our DFT code.", "As the Fermi level rises through the gap, the defect's charge goes from +2 to +1, then 0, then −1, then −2. (+2/+1) lies 0.49 eV above the valence-band top and 4.52 eV below the conduction-band bottom. (+1/0) lies 0.55 eV above the valence-band top and 4.46 eV below the conduction-band bottom. (0/−1) lies 3.41 eV above the valence-band top and 1.60 eV below the conduction-band bottom. (−1/−2) lies 3.52 eV above the valence-band top and 1.49 eV below the conduction-band bottom.", "Counting from the valence-band top, the study from r²SCAN's energies, in the same gap, has (+2/+1) at 0.36 eV; (+1/0) at 0.61 eV; (0/−1) at 3.24 eV; (−1/−2) at 3.50 eV.", "At a charge of −2, it has 3 Sr at 2.82 to 2.94 Å, 2 N at 3.13 to 3.42 Å, 2 S at 3.28 to 3.41 Å and 2 C at 3.38 Å, and one S atom has moved 1.5 Å away from it. At a charge of −1, with one unpaired electron and 69% of the atoms' spin on one S, it has 2 S at 2.62 to 3.08 Å, 3 Sr at 3.04 to 3.17 Å and 1 N at 3.15 Å, and one S atom has moved 0.9 Å away from it. At a charge of 0, it has 1 S at 2.05 Å, and one S atom has moved 0.8 Å away from it. At a charge of +1, with one unpaired electron and 56% of the atoms' spin on one S, it has 2 S at 2.40 Å. At a charge of +2, it has 4 S at 2.36 to 2.56 Å, and 2 S atoms have moved 0.8 to 1.0 Å towards it.", "The charges +1 and −1 are stable by 0.05 eV at most, which is within this method's error, so they may not all be stable. In the study in r²SCAN, the last hole at a charge of +2 is bound hardly more deeply, if at all, than one that traps itself in the perfect crystal, which gains 0.36 eV with its self-interaction avoided. So it may belong or pass to the host, and that charge may not be stable. HSE06 often makes so wide a gap too narrow, by a few tenths of an eV or, in the widest, by over 2 eV, so levels may lie further from one edge or both than is given, and one just inside the true gap may be missed."], "on_the_method": {"known_error": "This sort of defect wasn't checked systematically, but donors' levels deeper than 0.1 eV were 0.3 eV from measured ones on average, and anion vacancies' 0.5 eV."}}, "run_times": {"this_property": ["Our DFT code, r²SCAN single point (14 atoms, 45 k-points): 9 s on 4 vCPUs (AMD EPYC).", "Our DFT code, HSE06 single point with band energies (14 atoms, 24 k-points, bands at 8 k-points): 95 s on 16 vCPUs (AMD EPYC).", "Our DFT code, r²SCAN single point with band energies (14 atoms, 75 k-points, bands at 4 k-points): 10 s on 4 vCPUs (AMD EPYC).", "Our DFT code, r²SCAN DFPT Γ-point phonons, permittivity and Born charges with their ground state (14 atoms, 45 k-points, further k-points of its own for the field's response): 19 s on 16 vCPUs (AMD EPYC).", "pydefect, finite-size charge corrections, 22 runs: 1 to 3 s each on 4 vCPUs, summing to 46 s.", "Its runs, timed or not, include those on the perfect crystal, and the semilocal search for the defect's structures."]}}